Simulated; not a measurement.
{"formula": "RbBiGeS4", "space_group": "P2_1/c", "property": "relaxed structure and ground state", "method": {"name": "BLYP", "program": "dft", "in_general": "The crystal is relaxed with density functional theory in a plane-wave PAW code, using BLYP, a GGA functional, with spin. DFT starts from a learned potential's guess (PET-MAD or PET-OMat) where that lies near the starting structure, and from the starting structure too where the guess goes far. A few collinear magnetic orders are tried wherever a moment survives, and the relaxation keeps the starting symmetry unless such an order lowers it. All this is at 0 K, for perfectly ordered crystals, without zero-point energy, spin–orbit coupling, a Hubbard U or long-range dispersion forces.", "caveats": ["Spin–orbit coupling, which is left out, may narrow this gap. In our tests on 266 insulators with bismuth, pooled over methods from PBE and r²SCAN to hybrids and G₀W₀, it took 0.45 eV off the gap in the median, and up to 1.7."]}, "structure": {"cell": {"a": 7.033, "b": 7.682, "c": 18.554, "beta": 105.13}, "sites": [["Rb", "4e", 0.2273, 0.2481, 0.4711], ["Bi", "4e", 0.255, 0.1034, 0.2227], ["Ge", "4e", 0.2848, 0.7649, 0.8421], ["S", "4e", 0.0601, 0.6699, 0.4053], ["S", "4e", 0.1192, 0.7182, 0.7186], ["S", "4e", 0.5418, 0.4786, 0.1269], ["S", "4e", 0.5093, 0.0006, 0.1448]], "relaxed_in": "BLYP", "starting_structure": "a measured one from the Crystallography Open Database", "before_relaxation": {"space_group": "P2_1/c", "cell": {"a": 6.586, "b": 6.856, "c": 17.981, "beta": 109.07}, "sites": [["Rb", "4e", 0.2097, 0.2431, 0.4646], ["Bi", "4e", 0.2653, 0.1829, 0.2193], ["Ge", "4e", 0.2988, 0.7263, 0.8437], ["S", "4e", 0.087, 0.7398, 0.4152], ["S", "4e", 0.0954, 0.6712, 0.719], ["S", "4e", 0.4796, 0.521, 0.1309], ["S", "4e", 0.4964, 0.0103, 0.1426]]}}, "values": {"volume_Å3_per_atom": 34.56, "density_g_per_cm3": 3.4, "formation_energy_eV_per_atom": -0.652, "band_gap_eV": 2.29, "least_direct_gap_eV": 2.33, "magnetic_order": "none"}, "measured": ["The calculation began from the structure of COD 4319064 (Yao et al., Inorganic Chemistry, 2002, doi:10.1021/ic020429m)."], "notes_on_the_results": {"notes": ["Relaxed RbBiGeS₄: space group P2_1/c, 28 atoms in the primitive cell, 34.56 Å³ per atom, 3.40 g/cm³", "Neighbours: Rb has 7 S at 3.43 to 3.84 Å. Bi has 5 S (4 at 2.64 to 2.94 and 1 at 3.39 Å) [1 more S at 4.00 Å]. Ge has 4 S at 2.23 to 2.31 Å [GeS₄ tetrahedron, angles 103 to 118°]. S1, S3 and S4 have 1 Ge at 2.23 to 2.28 Å, 1 Bi at 2.69 to 2.94 Å (Ge–S–Bi 86 to 102°) and 2 Rb at 3.43 to 3.84 Å. S2 has 1 Ge at 2.31 Å, 2 Bi at 2.64 and 3.39 Å and 1 Rb at 3.73 Å. The shortest Bi–Ge distance is 3.57 Å.", "DFT ends in this structure from a learned potential's guess, which lay near the starting structure.", "Formation energy: −0.652 eV per atom, from bcc Rb (space group Im-3m), rhombohedral Bi (space group R-3m), Ge (space group Fd-3m) and orthorhombic S₈ (space group Fddd).", "Magnetism: no moments survive from a start with parallel spins.", "Band gap (BLYP): 2.29 eV, indirect, from the zone-boundary point k = (0.5, 0, 0) to Γ. The least direct gap is 2.33 eV, at a point near k = (0.41, 0.03, −0.77). Spin–orbit coupling, which is left out, may narrow this gap. In our tests on 266 insulators with bismuth, pooled over methods from PBE and r²SCAN to hybrids and G₀W₀, it took 0.45 eV off the gap in the median, and up to 1.7. Here k is in the reciprocal axes of the conventional cell."]}, "run_times": {"this_calculation": ["BLYP single point (28 atoms, 12 k-points, spin-polarised): 26 s on 4 vCPUs (AMD EPYC).", "BLYP single point (28 atoms, 50 k-points): 20 s on 16 vCPUs (Intel Xeon).", "BLYP relaxation, 2 runs (28 atoms, 12 k-points): 15 s (2 steps) and 25 s (11 steps) on 16 vCPUs (Intel Xeon).", "BLYP single point with band energies, 3 runs (28 atoms, 12 k-points): from 19 s (bands at 15 k-points) to 24 s (bands at 40 k-points) on 16 vCPUs (Intel Xeon), summing to 63 s.", "Together these used 35 vCPU-minutes."]}}